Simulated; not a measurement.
{"formula": "PdSb3", "space_group": "Im-3", "property": "optical response and colour of a metal", "method": {"name": "r²SCAN+rVV10", "program": "dft", "known_error": "In our tests on 21 metals, its reflectance near 633 nm missed the measured one by 4 percentage points in the median, but by 19 to 28 in copper, TiN and AuAl₂, and in an earlier test by 38 in VN."}, "notes": ["The spectrum is that of independent particles, without local fields or spin–orbit coupling. The free electrons' damping isn't calculated, but taken as 0.1 eV. The transitions between bands are smeared by 0.1 eV, and their lifetimes, which would smooth peaks and dips, are left out.", "A reflectance is a flat surface's at normal incidence, and the colour is that of its mirror reflection in daylight. They and ε are means over polarisations. The film is free-standing and has that mean ε, and the sunlight is AM1.5G. The sphere is far smaller than the wavelength, and a value for a range is a mean over photon energy.", "The lowest plasmon is taken as the first energy at which ε₁ rises through zero with an ε₂ under 2, or under 5 if that zero is sharp. The strongest peak of energy loss can lie far higher. Over 8 eV ε₁ often grazes zero, so the plasmon can be many eV wide, and another zero could have counted. Its energy hasn't been tested against measurement."], "values": {"unscreened_plasma_energy_of_free_electrons_eV": 3.65, "lowest_plasmon_eV": 15.52, "interband_onset_eV": null, "reflectance_percent": {"450 nm": 53, "550 nm": 58, "633 nm": 60, "650 nm": 60}, "permittivity_at_633_nm": {"ε1": -1.7, "ε2": 27}, "interband_ε2": {"0.5 eV": 66, "0.75 eV": 27, "1 eV": 21, "1.25 eV": 28, "1.5 eV": 28, "2 eV": 27, "3 eV": 16, "5 eV": 6.7}, "plasmonic_quality_−ε1/ε2_at_633_nm": 0.06, "colour_CIELAB": {"L*": 81, "a*": 1, "b*": 5, "C*": 5}, "sunlight_absorbed_by_an_opaque_piece_percent": 42, "daylight_through_a_10_nm_film_percent": 20, "absorption_of_a_small_sphere_in_water_um2_per_um3": {"400 to 700 nm": 14, "700 to 1350 nm": 4.6}, "mean_interband_ε2_from_800_to_2500_nm": 29}, "structure": {"cell": {"a": 9.462}, "sites": [["Pd", "8c", 0.25, 0.25, 0.25], ["Sb", "24g", 0, 0.1537, 0.3452]], "relaxed_in": "r²SCAN+rVV10", "starting_structure": "a calculated one, made by putting other elements into a structure from the Materials Project or the Crystallography Open Database and relaxing it with the learned potential PET-OMat"}, "ground_state": {"method": "r²SCAN+rVV10", "program": "dft", "energy_above_hull_meV_per_atom": 35, "magnetic_order": "none"}, "notes_on_the_results": {"notes": ["The mean ε₁ first rises through zero at 0.94 eV, but with an ε₂ of 20 that is too damped to count as a plasmon. The lowest zero that is sharp, or has little loss, is the plasmon at 15.52 eV.", "Up to 8 eV, the mean ε₂ of the transitions between bands has a local peak of 30 at 1.7 eV. It is already over 1 at 0.3 eV, the lowest energy that is looked at, so no onset is given. A clear window, in which it stays under 1 just above the plasmon, is looked for only where the plasmon lies under 5 eV.", "The absorption of a small sphere of it in water has no strong, clear peak between 0.5 and 5 eV, but rises to 79 μm² per μm³ by 5 eV. The sphere's plasmon needs ε₁ near −3.5 and a small ε₂."]}, "run_times": {"this_property": ["r²SCAN+rVV10 single point with independent-particle optics (16 atoms, 6×6×6 k-mesh, 266 bands, k·p interpolation between the k-points): 71 s on 16 vCPUs (Intel Xeon)."]}}